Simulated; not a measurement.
{"formula": "Sr2BiV3O11", "space_group": "P-1", "property": "relaxed structure and formation energy", "method": {"name": "r²SCAN", "program": "dft", "known_error": "On oxides and halides in our tests, it missed measured formation enthalpies by 0.07 eV per atom and volumes by 1% on average. Its competing phases and elements may have used any of our builds. Put on one zero, their energies agreed within 0.13 meV per atom in nine of ten, but about one magnetic run in fifty ended in another state."}, "notes": ["A learned potential took the relaxation's first steps, and DFT finished it. No distortion of lower symmetry was looked for, except any that an order of spins or orbitals brings, so the crystal may be unstable against one.", "The values with spin–orbit coupling rest on a further run, with no atom moved. All the others leave it out. In our tests on four compounds of Pb, formation energies lay 0.12 eV per atom below measured enthalpies on average without the coupling, and 0.03 below with it.", "The hull is built from a list of measured and predicted phases of these elements, in the same method. Most of those were relaxed by a learned potential and then loosely by DFT, which in a few left the potential's cell as it was.", "In our tests the cohesive energies of 22 transition metals missed by 0.4 eV per atom on average, and a compound carries its elements' errors in proportion.", "Without spin–orbit coupling, which lowers free atoms of Tl, Pb, Bi and Po, the cohesive energy is too high.", "A label such as Sr1 counts that element's sites, in the structure's order.", "The formation energy is relative to fcc Sr (ferromagnetic in r²SCAN, unlike the real metal; the moments lower that metal by about 8 meV per Sr atom), rhombohedral Bi, bcc V and O₂ molecules.", "Our list of phases has no other structure of this formula, so none was compared."], "structure": {"cell": {"a": 6.984, "b": 7.009, "c": 10.225, "alpha": 98.87, "beta": 95.76, "gamma": 92.54}, "sites": [["Sr", "2i", 0.147, 0.2543, 0.4761], ["Sr", "2i", 0.1583, 0.6079, 0.8646], ["Bi", "2i", 0.3468, 0.076, 0.1406], ["V", "2i", 0.1392, 0.1114, 0.8351], ["V", "2i", 0.3423, 0.7634, 0.5391], ["V", "2i", 0.3683, 0.5769, 0.237], ["O", "2i", 0.0451, 0.0578, 0.2327], ["O", "2i", 0.084, 0.2584, 0.9726], ["O", "2i", 0.1634, 0.4655, 0.2633], ["O", "2i", 0.1861, 0.9139, 0.489], ["O", "2i", 0.2002, 0.2576, 0.7301], ["O", "2i", 0.1998, 0.6041, 0.5986], ["O", "2i", 0.3276, 0.7493, 0.1375], ["O", "2i", 0.3285, 0.9719, 0.8927], ["O", "2i", 0.4686, 0.1264, 0.3506], ["O", "2i", 0.4734, 0.6596, 0.4055], ["O", "2i", 0.4926, 0.4026, 0.1561]], "relaxed_in": "r²SCAN", "before_relaxation": {"source": "a calculated one from the Materials Project", "space_group": "P-1", "cell": {"a": 7.095, "b": 7.13, "c": 10.379, "alpha": 99.23, "beta": 95.93, "gamma": 92.9}, "sites": [["Sr", "2i", 0.1499, 0.2514, 0.4794], ["Sr", "2i", 0.1596, 0.6116, 0.8632], ["Bi", "2i", 0.3493, 0.0714, 0.1404], ["V", "2i", 0.1405, 0.1112, 0.8355], ["V", "2i", 0.3405, 0.7643, 0.5381], ["V", "2i", 0.3672, 0.5726, 0.2352], ["O", "2i", 0.0425, 0.0596, 0.2349], ["O", "2i", 0.0807, 0.2533, 0.9743], ["O", "2i", 0.1614, 0.4608, 0.2615], ["O", "2i", 0.1812, 0.9134, 0.4882], ["O", "2i", 0.2, 0.2622, 0.7322], ["O", "2i", 0.2001, 0.6026, 0.5976], ["O", "2i", 0.3259, 0.7437, 0.1349], ["O", "2i", 0.3326, 0.9741, 0.8954], ["O", "2i", 0.4706, 0.1212, 0.3508], ["O", "2i", 0.4715, 0.6598, 0.4043], ["O", "2i", 0.4913, 0.3944, 0.1547]]}}, "values": {"formation_energy_eV_per_atom": -2.711, "energy_above_hull_meV_per_atom": 0, "cohesive_energy_eV_per_atom": 5.72, "band_gap_eV": 3.05, "gap_is_direct": false, "least_direct_gap_eV": 3.08, "density_g_per_cm3": 4.82, "volume_Å3_per_atom": 14.44, "magnetic_order": "none", "formation_energy_with_spin_orbit_eV_per_atom": -2.679, "band_gap_with_spin_orbit_eV": 2.96, "least_direct_gap_with_spin_orbit_eV": 2.97, "dimensions_of_bonding": 3, "is_polar": false, "nearest_neighbours_Å": {"V–O": 1.65, "Bi–O": 2.2, "Sr–O": 2.44}, "neighbours": {"Sr1": "9 O at 2.44 to 2.82 Å", "Sr2": "9 O at 2.47 to 3.04 Å", "Bi": "7 O (6 at 2.20 to 2.52 and 1 at 2.86 Å) [1 more O at 3.20 Å]", "V1, V2 and V3": "4 O at 1.65 to 1.80 Å [VO₄ tetrahedron, angles 100 to 117°]", "O1": "1 V at 1.72 Å, 1 Bi at 2.40 Å and 2 Sr at 2.66 and 3.04 Å", "O2": "1 V at 1.70 Å, 2 Sr at 2.60 and 2.89 Å and 1 Bi at 2.86 Å", "O3": "1 V at 1.66 Å and 2 Sr at 2.47 and 2.82 Å", "O4 and O5": "1 V at 1.65 to 1.67 Å and 2 Sr at 2.44 to 2.67 Å", "O6": "1 V at 1.69 Å and 3 Sr (1 at 2.57, 1 at 2.74 and 1 at 2.76 Å)", "O7 and O9": "1 V at 1.71 to 1.72 Å, 1 Bi at 2.20 to 2.28 Å (V–O–Bi 142 to 144°) and 1 Sr at 2.81 to 2.92 Å", "O8": "1 V at 1.78 Å, 2 Bi at 2.36 and 2.52 Å and 1 Sr at 2.73 Å", "O10": "2 V at 1.80 Å (125° apart) and 1 Sr at 2.80 Å", "O11": "1 V at 1.69 Å, 1 Bi at 2.44 Å and 1 Sr at 2.47 Å"}, "shortest_distances_of_other_pairs_Å": {"V–V": 3.19, "Bi–V": 3.36, "Sr–V": 3.4, "Bi–Bi": 3.8, "Sr–Bi": 3.88}, "lowest_mixture_of_other_formulas": [{"formula": "Sr2V2O7", "space_group": "P-1", "share_of_atoms": 0.647, "formation_energy_eV_per_atom": -3.033, "structure_is_from": "the Materials Project"}, {"formula": "BiVO4", "space_group": "I4_1/a", "share_of_atoms": 0.353, "formation_energy_eV_per_atom": -2.116, "structure_is_from": "the Materials Project"}], "energy_above_that_mixture_meV_per_atom": -1}, "notes_on_the_results": {"notes": ["Through its 9 O, Sr1 shares a face with 1 Sr, edges with 3 Sr, 1 Bi and 2 V, and corners with 6 V. Through its 9 O, Sr2 shares a face with 1 Sr, edges with 2 Sr, 3 Bi and 2 V, and corners with 1 Bi and 5 V. Through its 7 O, Bi shares edges with 4 Sr, 1 Bi and 1 V, and corners with 1 Sr and 5 V. Through its 4 O, V1 shares edges with 2 Sr and 1 Bi, and corners with 3 Sr and 2 Bi. Through its 4 O, V2 shares edges with 2 Sr, and corners with 3 Sr, 1 Bi and 1 V (V–O–V 125°). Through its 4 O, V3 shares corners with 5 Sr, 2 Bi and 1 V (V–O–V 125°).", "The relaxed crystal is itself among the listed phases, one from the Materials Project, and the Materials Project or the COD lists a sample in its space group.", "No moments survive from a start with parallel spins.", "The band gap is indirect, from the zone-boundary point k = (0, 0.5, −0.5) to the zone-boundary point k = (0.5, −0.5, 0). The least direct gap lies at the zone-boundary point k = (0, 0.5, −0.5). Here k is in the reciprocal axes of the conventional cell.", "Without spin–orbit coupling, a wide gap in r²SCAN of an oxide of Bi is typically within about 10% of the measured edge of absorption."]}, "run_times": {"relaxation_and_ground_state": ["The learned potential PET-OMat, first guess at the structure, which DFT may not use (34 atoms): 12 s on 4 vCPUs (AMD EPYC).", "r²SCAN single point, 3 runs (34 atoms): from 8 s (18 k-points) to 26 s (96 k-points) on 16 vCPUs (AMD EPYC), summing to 51 s.", "r²SCAN relaxation (34 atoms, 24 k-points, 9 steps): 17 s on 16 vCPUs (AMD EPYC).", "r²SCAN single point with band energies, 3 runs (34 atoms, 24 k-points): from 11 s (bands at 15 k-points) to 18 s (bands at 82 k-points) on 16 vCPUs (AMD EPYC), summing to 43 s.", "r²SCAN+SOC single point with band energies (34 atoms, 18 k-points, bands at 11 k-points): 26 s on 16 vCPUs (AMD EPYC).", "Together these used 37 vCPU-minutes."]}}